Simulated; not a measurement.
{"formula": "HfNi15Si4", "space_group": "P4/mmm", "property": "electric field gradients and quadrupole couplings", "method": {"name": "r²SCAN", "program": "our DFT code", "known_error": "In our tests on 74 crystals, 83 quadrupole couplings of various elements lay typically 10% from the measured ones, and within 25% four times in five, though small ones can be far off."}, "notes": ["The gradients are for atoms at rest. Vzz is the tensor's principal value of largest size. A coupling is the size of eQVzz/h, for the isotope's tabulated quadrupole moment Q (Stone, IAEA, INDC(NDS)-0833, 2021). A site's number counts its element's sites in the structure's order.", "Spin–orbit coupling is left out, which can move the gradients at and beside Hf. In our tests it moved some heavy elements' by next to nothing, and Bi's in Bi₂Se₃ by over half."], "caution": "Some of these results are doubtful; see the notes after them.", "values": {"sites": {"Hf": {"Vzz_1e21_V_per_m2": 3.88, "asymmetry": 0.0, "Vzz_axis": "along c", "isotope": "177Hf", "quadrupole_coupling_size_MHz": 317, "highest_NQR_line_MHz": 67.8}, "Ni1": {"Vzz_1e21_V_per_m2": -5.05, "asymmetry": 0.0, "isotope": "61Ni", "quadrupole_coupling_size_MHz": 19.8, "highest_NQR_line_MHz": 9.9}, "Ni2": {"Vzz_1e21_V_per_m2": -4.99, "asymmetry": 0.06, "isotope": "61Ni", "quadrupole_coupling_size_MHz": 19.6, "highest_NQR_line_MHz": 9.78}, "Ni3": {"Vzz_1e21_V_per_m2": -5.04, "asymmetry": 0.0, "isotope": "61Ni", "quadrupole_coupling_size_MHz": 19.8, "highest_NQR_line_MHz": 9.88}, "Ni4": {"Vzz_1e21_V_per_m2": -5.12, "asymmetry": 0.0, "isotope": "61Ni", "quadrupole_coupling_size_MHz": 20.0, "highest_NQR_line_MHz": 10.0}, "Ni5": {"Vzz_1e21_V_per_m2": -3.97, "asymmetry": 0.03, "isotope": "61Ni", "quadrupole_coupling_size_MHz": 15.6, "highest_NQR_line_MHz": 7.78}, "Ni6": {"Vzz_1e21_V_per_m2": -5.12, "asymmetry": 0.07, "isotope": "61Ni", "quadrupole_coupling_size_MHz": 20.1, "highest_NQR_line_MHz": 10.0}, "Si1": {"Vzz_1e21_V_per_m2": -0.08, "asymmetry": 0.0}, "Si2": {"Vzz_1e21_V_per_m2": 0.0}}}, "structure": {"cell": {"a": 3.527, "c": 17.418}, "sites": [["Hf", "1a", 0, 0, 0], ["Ni", "1c", 0.5, 0.5, 0], ["Ni", "2e", 0, 0.5, 0.5], ["Ni", "2h", 0.5, 0.5, 0.208], ["Ni", "2h", 0.5, 0.5, 0.4024], ["Ni", "4i", 0, 0.5, 0.1111], ["Ni", "4i", 0, 0.5, 0.3048], ["Si", "2g", 0, 0, 0.2073], ["Si", "2g", 0, 0, 0.4026]], "relaxed_in": "r²SCAN", "starting_structure": "a guess, made by putting other elements into a known structure and scaling its cell"}, "ground_state": {"method": "r²SCAN", "program": "our DFT code", "energy_above_hull_meV_per_atom": 19, "magnetic_order": "none"}, "notes_on_the_results": {"notes": ["At Si2, Vzz is under 0.005 in size, and is counted as zero.", "The gradient at Ni1, Ni2, Ni3, Ni4, Ni5 and Ni6 is less sure than the known error says. In our repeats of gradients over 0.3 × 10²¹ V/m² that passed our other checks, our DFT code's and VASP's sizes differed by over a quarter at 17 of 48 sites of Ni and 12 of 44 of Ir, against 4% of all others.", "At Ni1, Ni2, Ni3, Ni4, Ni5, Ni6 and Si1, a coarser mesh of k-points may change the gradient by up to a quarter, or by 0.04 × 10²¹ V/m² where it is small."]}, "run_times": {"this_property": ["Our DFT code, r²SCAN single point with electric field gradients (20 atoms, 900 k-points): 20 s on 16 vCPUs (AMD EPYC).", "Our DFT code, r²SCAN single point with electric field gradients (20 atoms, 392 k-points): 3.2 min on 4 vCPUs (Intel Xeon).", "Together these used 18 vCPU-minutes."]}}